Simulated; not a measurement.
{"formula": "Ba4Ag5Au2", "space_group": "P2/m", "property": "relaxed structure and formation energy", "method": {"name": "r²SCAN", "program": "dft", "known_error": "On alloys and other crystals with few anions or none in our tests, it missed measured formation enthalpies by 0.05 eV per atom and volumes by 1.5% on average. Its competing phases and elements may have used any of our builds. Put on one zero, their energies agreed within 0.13 meV per atom in nine of ten, but about one magnetic run in fifty ended in another state."}, "notes": ["A learned potential took the relaxation's first steps, and DFT finished it. No distortion of lower symmetry was looked for, except any that an order of spins or orbitals brings, so the crystal may be unstable against one.", "The values with spin–orbit coupling rest on a further run, with no atom moved. All the others leave it out.", "The hull is built from a list of measured and predicted phases of these elements, in the same method. Most of those were relaxed by a learned potential and then loosely by DFT, which in a few left the potential's cell as it was.", "In our tests the cohesive energies of 22 transition metals missed by 0.4 eV per atom on average, and a compound carries its elements' errors in proportion.", "The states at the Fermi level are averaged over about 0.1 eV.", "A label such as Ba1 counts that element's sites, in the structure's order.", "The formation energy is relative to bcc Ba, fcc Ag and fcc Au.", "Our list of phases has no other structure of this formula, so none was compared."], "structure": {"cell": {"a": 8.02, "b": 4.454, "c": 9.452, "beta": 92.87}, "sites": [["Ba", "2m", 0.2495, 0, 0.3728], ["Ba", "2m", 0.2704, 0, 0.8586], ["Ag", "1b", 0, 0.5, 0], ["Ag", "2n", 0.0787, 0.5, 0.6339], ["Ag", "2n", 0.3761, 0.5, 0.1112], ["Au", "2n", 0.4272, 0.5, 0.6324]], "relaxed_in": "r²SCAN", "before_relaxation": {"source": "a calculated one from the Alexandria database", "space_group": "P2/m", "cell": {"a": 8.053, "b": 4.599, "c": 9.377, "beta": 92.15}, "sites": [["Ba", "2m", 0.2516, 0, 0.3782], ["Ba", "2m", 0.2726, 0, 0.8603], ["Ag", "1b", 0, 0.5, 0], ["Ag", "2n", 0.0699, 0.5, 0.6419], ["Ag", "2n", 0.3698, 0.5, 0.1141], ["Au", "2n", 0.4222, 0.5, 0.6329]]}}, "values": {"formation_energy_eV_per_atom": -0.393, "energy_above_hull_meV_per_atom": 67, "cohesive_energy_eV_per_atom": 3.06, "band_gap_eV": 0.0, "states_at_fermi_level_per_eV_per_atom": 0.24, "unenhanced_sommerfeld_coefficient_mJ_per_K2_per_mol_of_atoms": 0.55, "density_g_per_cm3": 7.3, "volume_Å3_per_atom": 30.65, "magnetic_order": "none", "formation_energy_with_spin_orbit_eV_per_atom": -0.39, "band_gap_with_spin_orbit_eV": 0.0, "states_at_fermi_level_with_spin_orbit_per_eV_per_atom": 0.25, "dimensions_of_bonding": 3, "is_polar": false, "nearest_neighbours_Å": {"Ag–Ag": 2.77, "Ag–Au": 2.8, "Ba–Ag": 3.34, "Ba–Au": 3.37}, "neighbours": {"Ba1": "4 Au (2 at 3.42 and 2 at 3.56 Å) and 6 Ag (2 at 3.45, 2 at 3.52 and 2 at 3.64 Å)", "Ba2": "8 Ag at 3.34 to 3.61 Å and 2 Au at 3.37 Å", "Ag1": "4 Ag (2 at 3.14 and 2 at 3.55 Å) and 4 Ba at 3.43 Å", "Ag2": "2 Ag at 2.77 and 3.55 Å, 1 Au at 2.80 Å and 6 Ba (2 at 3.39, 2 at 3.45 and 2 at 3.64 Å)", "Ag3": "1 Au at 2.82 Å, 2 Ag at 2.96 and 3.14 Å and 6 Ba (2 at 3.34, 2 at 3.52 and 2 at 3.61 Å)", "Au": "2 Ag at 2.80 and 2.82 Å, 1 Au at 2.81 Å and 6 Ba (2 at 3.37, 2 at 3.42 and 2 at 3.56 Å)"}, "lowest_mixture_of_other_formulas": [{"formula": "BaAg2", "space_group": "P6/mmm", "share_of_atoms": 0.409, "formation_energy_eV_per_atom": -0.291, "structure_is_from": "the Materials Project"}, {"formula": "Ba3Ag4Au2", "space_group": "C2/m", "share_of_atoms": 0.409, "formation_energy_eV_per_atom": -0.485, "structure_is_from": "Alexandria"}, {"formula": "BaAu", "space_group": "Pnma", "share_of_atoms": 0.182, "formation_energy_eV_per_atom": -0.789, "structure_is_from": "the Materials Project"}], "energy_above_that_mixture_meV_per_atom": 67}, "notes_on_the_results": {"notes": ["The BaAg₂ in the mixture lies 7 meV per atom below a measured form, which is in space group Imma (COD 2009180).", "No lower state came from starting with parallel spins."]}, "run_times": {"relaxation_and_ground_state": ["The learned potential PET-MAD, first guess at the structure, which DFT may not use (11 atoms): 14 s on 4 vCPUs (Intel Xeon).", "r²SCAN single point, 2 runs (11 atoms): 21 s (96 k-points, light settings) and 28 s (36 k-points, spin-polarised) on 4 vCPUs (Intel Xeon).", "r²SCAN single point, 3 runs (11 atoms): from 9 s to 33 s (both of those: 96 k-points, spin-polarised, light settings) on 16 vCPUs, summing to 54 s.", "r²SCAN relaxation (11 atoms, 120 k-points, 5 steps): 14 s on 16 vCPUs (AMD EPYC).", "r²SCAN single point with band energies (11 atoms, 140 k-points, bands at 195 k-points): 20 s on 16 vCPUs (AMD EPYC).", "r²SCAN single point with density of states (11 atoms, 72 k-points, 576-point k-mesh for the density of states): 22 s on 16 vCPUs (AMD EPYC).", "r²SCAN+SOC single point with density of states (11 atoms, 72 k-points, 576-point k-mesh for the density of states): 60 s on 16 vCPUs (Intel Xeon).", "Together these used 50 vCPU-minutes."]}}